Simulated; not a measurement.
{"formula": "Nb4NiP", "space_group": "P4/mcc", "property": "Raman spectrum", "method": {"name": "harmonic modes at Γ, from force constants by perturbation theory in r²SCAN", "program": "The DFT code, with our own scripts for the modes and their symmetries", "known_error": "In our tests on 8 metals, half of 23 measured Raman lines were met within 2.1%, but three were 13 to 15% off."}, "notes": ["Only a few kinds of bond are examined in naming a mode's motion, so it may also stretch others.", "The lines' areas aren't calculated.", "The k-points can move a metal's low modes far: in our tests a denser mesh raised one by half in one metal, and made a large imaginary one real in another.", "The remaining notes are on the crystal's structure and ground state.", "A real form can lie above another if it is made at high pressure or temperature. DFT can also misrank two forms, as r²SCAN puts rutile above anatase, and hcp Co above bcc."], "caution": "Some of these results are doubtful; see the notes after them.", "structure": {"cell": {"a": 6.142, "c": 4.963}, "sites": [["Nb", "8m", 0.1625, 0.3381, 0], ["Ni", "2a", 0, 0, 0.25], ["P", "2c", 0.5, 0.5, 0.25]], "relaxed_in": "r²SCAN", "starting_structure": "a calculated one from the Materials Project"}, "values": {"lines_allowed_by_symmetry": 10, "strongest_line_cm-1": null, "strongest_line_percent_of_area": null, "strongest_line_efficiency_1e-9_per_cm_per_sr": null, "total_efficiency_1e-9_per_cm_per_sr": null, "lines": [{"frequency_cm-1": 122, "symmetry": "Eg", "kinetic_energy_and_motion": "Nb 97%"}, {"frequency_cm-1": 167, "symmetry": "Eg", "kinetic_energy_and_motion": "Nb 88%"}, {"frequency_cm-1": 177, "symmetry": "B2g", "kinetic_energy_and_motion": "Nb 100%"}, {"frequency_cm-1": 188, "symmetry": "B1g", "kinetic_energy_and_motion": "Nb 100%"}, {"frequency_cm-1": 207, "symmetry": "A1g", "kinetic_energy_and_motion": "Nb 100%"}, {"frequency_cm-1": 212, "symmetry": "B1g", "kinetic_energy_and_motion": "Nb 100%"}, {"frequency_cm-1": 218, "symmetry": "A1g", "kinetic_energy_and_motion": "Nb 100%"}, {"frequency_cm-1": 222, "symmetry": "B2g", "kinetic_energy_and_motion": "Nb 100%"}, {"frequency_cm-1": 231, "symmetry": "Eg", "kinetic_energy_and_motion": "Ni 93%"}, {"frequency_cm-1": 351, "symmetry": "Eg", "kinetic_energy_and_motion": "P 91%; stretches Nb–P"}], "optical_modes_by_where_symmetry_allows_them": {"Raman": "2A1g + 2B1g + 2B2g + 4Eg", "infrared": "2A2u + 5Eu", "neither Raman nor infrared": "A1u + 4A2g + B1u + B2u"}}, "ground_state": {"method": "r²SCAN", "program": "dft", "energy_above_hull_meV_per_atom": 107, "magnetic_order": "none"}, "notes_on_the_results": {"notes": ["In r²SCAN the crystal has no gap, so any laser would be in resonance.", "A separate calculation of its harmonic spectrum, by frozen waves, found no imaginary mode at its own wavevectors.", "The remaining notes are on the crystal's structure and ground state.", "The crystal lies 107 meV per atom above another structure of this formula, one from our own calculations in space group P4/nbm."]}, "run_times": {"this_property": ["r²SCAN DFPT Γ-point phonons with their ground state (12 atoms, 448 k-points): 14 min on 16 vCPUs (AMD EPYC)."]}}